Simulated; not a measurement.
{"formula": "Ca3SeS2", "space_group": "P-3m1", "property": "point defect", "of": {"defect": "N on S's site"}, "method": {"name": "HSE06 supercell at one k-point, with the atoms held where r²SCAN left them after a search in PBEsol, and corrected for its size", "program": "VASP 6.6.1, with our DFT code for the band gap and the permittivities, and pydefect 0.10.1 for the correction"}, "notes": ["Charges from +3 to −1 were calculated, in a supercell of 54 atoms whose images lie 12.2 Å apart. There, at one mean-value k-point, away from Γ, VASP relaxed 20 defect structures with PBEsol, and then, with r²SCAN, the best at each charge that the defect held. A relaxation stops, often at its first step in the second functional, once it is predicted to gain under 4 meV more in the first or 8 meV in the second, and that gain is counted. One that runs out of steps may have up to 50 meV left. The size correction (after Kumagai and Oba) uses a static permittivity of 10.9 to 11.0 by axis.", "The remaining notes are on the crystal's structure and ground state.", "The gap in r²SCAN is typically 20 to 30% too narrow, by our tests."], "caution": "Some of these results are doubtful; see the notes after them.", "structure": {"cell": {"a": 4.083, "c": 10.008}, "sites": [["Ca", "1a", 0, 0, 0], ["Ca", "2d", "1/3", "2/3", 0.3255], ["Se", "1b", 0, 0, 0.5], ["S", "2d", "1/3", "2/3", 0.8372]], "relaxed_in": "r²SCAN", "starting_structure": "a calculated one from the Open Quantum Materials Database"}, "values": {"host_band_gap_eV": 3.11, "stable_charges": null, "transition_levels": [{"charges": "+2/0", "above_valence_band_eV": null, "below_conduction_band_eV": null}, {"charges": "0/-1", "above_valence_band_eV": 1.09, "below_conduction_band_eV": 2.02}]}, "ground_state": {"method": "r²SCAN", "program": "our DFT code", "energy_above_hull_meV_per_atom": 7, "magnetic_order": "none"}, "notes_on_the_results": {"notes": ["VASP then ran HSE06 on four of the defect's structures and on the perfect cell, with the atoms held. Those are the states that were stable in r²SCAN or might become so, and the hybrid hasn't tested any other charge. The valence-band top is the perfect cell's highest level, moved by r²SCAN's step from its k-point to the true top, and the gap of 3.1 eV is HSE06's by our DFT code.", "The study in r²SCAN has these doubts. The closed shell at a charge of +1 came out unstable beside a stable open one, from whose structure it wasn't started. So a lower form or spin of it may have been missed, and its energy and levels aren't settled. The hybrid ran only on its structures, so a level beside a charge of +1 isn't settled here either.", "As the Fermi level rises through the gap, the defect's charge seems to go from +2 to 0, then −1. (+2/0) isn't settled, and came out 0.60 eV above the valence-band top and 2.51 eV below the conduction-band bottom. It takes more than one electron at once (negative U), and there the charge +1 lies 0.47 eV higher. (0/−1) lies 1.09 eV above the valence-band top and 2.02 eV below the conduction-band bottom.", "Counting from the valence-band top, the study from r²SCAN's energies, in the same gap, has (+2/0) at 0.43 eV; (0/−1) at 1.03 eV. Not all of that study's levels are settled.", "At a charge of −1, it has 6 Ca at 2.55 to 2.59 Å, where S had 6 Ca at 2.87 Å. At a charge of 0, with one unpaired electron and 89% of the atoms' spin on one N, it has 6 Ca at 2.70 to 2.78 Å, where S had 6 Ca at 2.87 Å. At a charge of +2, with one unpaired electron and 78% of the atoms' spin on one N, it has 1 S at 1.69 Å and 2 Ca at 2.32 Å, where S had 6 Ca at 2.87 Å (of which 4 Ca are now 3.53 to 4.83 Å away), and lies 2.1 Å off the site.", "At a charge of +2 it has moved so far that it is really an interstitial beside a vacancy. Only the nearest neighbours are listed, so longer bonds may be left out.", "HSE06 often makes so wide a gap too narrow, by a few tenths of an eV or, in the widest, by over 2 eV, so levels may lie further from one edge or both than is given, and one just inside the true gap may be missed."], "on_the_method": {"known_error": "Only two deep acceptors' levels were checked, which were 0.06 and 0.13 eV deeper than measured."}}, "run_times": {"this_property": ["Our DFT code, r²SCAN single point (6 atoms, 72 k-points): 5 s on 4 vCPUs (Intel Xeon).", "Our DFT code, HSE06 single point (6 atoms, 72 k-points): 17 s on 16 vCPUs (AMD EPYC).", "Our DFT code, r²SCAN single point with band energies (6 atoms, 144 k-points, bands at 4 k-points): 5 s on 4 vCPUs (Intel Xeon).", "Our DFT code, r²SCAN DFPT Γ-point phonons, permittivity and Born charges with their ground state (6 atoms, 72 k-points, further k-points of its own for the field's response): 41 s on 4 vCPUs (Intel Xeon).", "pydefect, finite-size charge corrections, 24 runs: 2 to 3 s each on 4 vCPUs, summing to 50 s.", "Its runs, timed or not, include those on the perfect crystal, and the semilocal search for the defect's structures."]}}